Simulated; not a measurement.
{"formula": "CsMo2O2(PO4)(P2O7)", "space_group": "P2/c", "property": "electric field gradients and quadrupole couplings", "method": {"name": "r²SCAN+U (U = 2.7 eV on Mo)", "program": "dft", "known_error": "In our tests on 74 crystals, none a known magnet or with a U, 83 quadrupole couplings lay typically 10% from the measured ones, but small ones can be far off, and in four salts with nearly degenerate d orbitals Fe's Mössbauer splittings were mostly 1.6 to 3 times too large."}, "notes": ["The gradients are for atoms at rest. Vzz is the tensor's principal value of largest size. A coupling is the size of eQVzz/h, for the isotope's tabulated quadrupole moment Q (Stone, IAEA, INDC(NDS)-0833, 2021). A site's number counts its element's sites in the structure's order.", "The gradients are those of the magnetic state, whose order, uneven filling of the orbitals or slight distortion can give a site a gradient or an asymmetry that the structure's symmetry forbids. Where it makes a site's atoms differ, the largest is given. An NQR line leaves out the hyperfine field of that order, which would split it.", "The remaining notes are on the crystal's structure and ground state.", "The gap in r²SCAN+U may be too narrow, but a U on Mo or W can also open a gap in a crystal that is really a metal.", "r²SCAN+U can choose the wrong magnetic order, or give one to a crystal that really has none.", "A U can give moments to a compound with one d electron that really has none, as it does the metal SrVO₃, and VO₂, whose ions really pair."], "caution": "The crystal's structure or ground state is in some doubt; see the notes after the results.", "structure": {"cell": {"a": 7.66, "b": 8.481, "c": 9.033, "beta": 101.32}, "sites": [["Cs", "2e", 0, 0.2016, 0.25], ["Mo", "4g", 0.2842, 0.2339, 0.9309], ["P", "2f", 0.5, 0.0462, 0.25], ["P", "4g", 0.3501, 0.4394, 0.6355], ["O", "2f", 0.5, 0.4649, 0.25], ["O", "4g", 0.0784, 0.1601, 0.9146], ["O", "4g", 0.2372, 0.3562, 0.7329], ["O", "4g", 0.2369, 0.4385, 0.0377], ["O", "4g", 0.3735, 0.1513, 0.14], ["O", "4g", 0.384, 0.0516, 0.8342], ["O", "4g", 0.4457, 0.3277, 0.5483]], "relaxed_in": "r²SCAN+U (U = 2.7 eV on Mo)", "starting_structure": "a calculated one from the Materials Project"}, "values": {"sites": {"Cs": {"Vzz_1e21_V_per_m2": -6.04, "asymmetry": 0.21, "isotope": "133Cs", "quadrupole_coupling_size_MHz": 0.501, "highest_NQR_line_MHz": 0.107}, "Mo": {"Vzz_1e21_V_per_m2": 4.08, "asymmetry": 0.56, "isotope": "95Mo", "quadrupole_coupling_size_MHz": 2.17, "highest_NQR_line_MHz": 0.618}, "P1": {"Vzz_1e21_V_per_m2": -0.74, "asymmetry": 0.18}, "P2": {"Vzz_1e21_V_per_m2": 5.09, "asymmetry": 0.22}, "O1": {"Vzz_1e21_V_per_m2": 12.1, "asymmetry": 0.71, "Vzz_axis": "at 30° to its shortest bond (to P)", "isotope": "17O", "quadrupole_coupling_size_MHz": 7.48, "highest_NQR_line_MHz": 2.08}, "O2": {"Vzz_1e21_V_per_m2": -4.29, "asymmetry": 0.1, "Vzz_axis": "towards a neighbouring Mo", "isotope": "17O", "quadrupole_coupling_size_MHz": 2.66, "highest_NQR_line_MHz": 0.796}, "O3": {"Vzz_1e21_V_per_m2": 10.1, "asymmetry": 0.44, "Vzz_axis": "at 15° to its shortest bond (to P)", "isotope": "17O", "quadrupole_coupling_size_MHz": 6.23, "highest_NQR_line_MHz": 1.81}, "O4": {"Vzz_1e21_V_per_m2": 10.1, "asymmetry": 0.37, "Vzz_axis": "at 13° to its shortest bond (to P)", "isotope": "17O", "quadrupole_coupling_size_MHz": 6.26, "highest_NQR_line_MHz": 1.83}, "O5": {"Vzz_1e21_V_per_m2": 10.9, "asymmetry": 0.19, "Vzz_axis": "towards a neighbouring P", "isotope": "17O", "quadrupole_coupling_size_MHz": 6.76, "highest_NQR_line_MHz": 2.01}, "O6": {"Vzz_1e21_V_per_m2": 11.2, "asymmetry": 0.18, "Vzz_axis": "towards a neighbouring P", "isotope": "17O", "quadrupole_coupling_size_MHz": 6.96, "highest_NQR_line_MHz": 2.07}, "O7": {"Vzz_1e21_V_per_m2": 8.84, "asymmetry": 0.24, "Vzz_axis": "towards a neighbouring P", "isotope": "17O", "quadrupole_coupling_size_MHz": 5.47, "highest_NQR_line_MHz": 1.62}}}, "ground_state": {"method": "r²SCAN+U", "program": "dft", "energy_above_hull_meV_per_atom": 0, "magnetic_order": "antiferromagnetic"}, "notes_on_the_results": {"notes": ["By Löwdin's projections, O1's p orbital along the axis of Vzz holds 1.49 electrons, and the two across it 1.79 each on average; O5's p orbital along the axis of Vzz holds 1.53 electrons, and the two across it 1.78 each on average; O6's p orbital along the axis of Vzz holds 1.53 electrons, and the two across it 1.79 each on average. These counts move charge from anions to cations, so they compare only between sites with like neighbours, and to about 0.03 electron. In our tests such counts followed large changes of a gradient, but not always those of about 10%.", "The remaining notes are on the crystal's structure and ground state.", "The electrons with a U may settle in several states, and this is the lowest that a search found in this cell."]}, "run_times": {"this_property": ["r²SCAN+U single point with electric field gradients (38 atoms, 72 k-points, spin-polarised): 2.4 min on 16 vCPUs (AMD EPYC).", "r²SCAN+U single point (38 atoms, 72 k-points, spin-polarised): 2.1 min on 16 vCPUs (AMD EPYC).", "Together these used 73 vCPU-minutes."]}}